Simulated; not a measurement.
{"formula": "Sc6GeP2S3", "space_group": "C2/m", "property": "relaxed structure and formation energy", "method": {"name": "r²SCAN", "program": "dft", "known_error": "On compounds other than oxides and halides in our tests, it missed measured formation enthalpies by 0.06 eV per atom and volumes by 1.6% on average. Its competing phases and elements may have used any of our builds. Put on one zero, their energies agreed within 0.13 meV per atom in nine of ten, but about one magnetic run in fifty ended in another state."}, "notes": ["A learned potential took the relaxation's first steps, and DFT finished it. No distortion of lower symmetry was looked for, except any that an order of spins or orbitals brings, so the crystal may be unstable against one.", "The hull is built from a list of measured and predicted phases of these elements, in the same method. Most of those were relaxed by a learned potential and then loosely by DFT, which in a few left the potential's cell as it was.", "In our tests the cohesive energies of 22 transition metals missed by 0.4 eV per atom on average, and a compound carries its elements' errors in proportion.", "The states at the Fermi level are averaged over about 0.1 eV.", "A label such as Sc1 counts that element's sites, in the structure's order.", "Our list of phases has no other structure of this formula, so none was compared."], "structure": {"cell": {"a": 16.384, "b": 3.744, "c": 7.521, "beta": 103.56}, "sites": [["Sc", "4i", 0.1664, 0, 0.0893], ["Sc", "4i", 0.1697, 0, 0.5778], ["Sc", "4i", 0.4986, 0, 0.7496], ["Ge", "2a", 0, 0, 0], ["P", "4i", 0.3331, 0, 0.666], ["S", "2c", 0, 0, 0.5], ["S", "4i", 0.3327, 0, 0.1679]], "relaxed_in": "r²SCAN", "before_relaxation": {"source": "a calculated one from the Alexandria database", "space_group": "C2/m", "cell": {"a": 16.389, "b": 3.747, "c": 7.531, "beta": 103.57}, "sites": [["Sc", "4i", 0.1672, 0, 0.0893], ["Sc", "4i", 0.1698, 0, 0.5779], ["Sc", "4i", 0.4987, 0, 0.7474], ["Ge", "2a", 0, 0, 0], ["P", "4i", 0.3333, 0, 0.6663], ["S", "2c", 0, 0, 0.5], ["S", "4i", 0.333, 0, 0.168]]}}, "values": {"formation_energy_eV_per_atom": -1.823, "energy_above_hull_meV_per_atom": 7, "cohesive_energy_eV_per_atom": 5.46, "band_gap_eV": 0.0, "states_at_fermi_level_per_eV_per_atom": 0.29, "unenhanced_sommerfeld_coefficient_mJ_per_K2_per_mol_of_atoms": 0.68, "density_g_per_cm3": 3.71, "volume_Å3_per_atom": 18.69, "magnetic_order": "none", "dimensions_of_bonding": 3, "is_polar": false, "nearest_neighbours_Å": {"Sc–P": 2.6, "Sc–Ge": 2.65, "Sc–S": 2.65}, "neighbours": {"Sc1": "2 P at 2.62 Å, 3 S (1 at 2.65 and 2 at 2.69 Å), 1 Ge at 2.65 Å and 12 Sc at 3.66 to 3.86 Å", "Sc2": "3 P (1 at 2.60 and 2 at 2.61 Å), 3 S (2 at 2.68 and 1 at 2.70 Å) and 12 Sc at 3.64 to 3.86 Å [ScP₃S₃ octahedron]", "Sc3": "1 P at 2.64 Å, 2 Ge at 2.65 Å and 3 S (2 at 2.65 and 1 at 2.69 Å) [ScPS₃, with angles of 89, 90, 91 and 180°]", "Ge": "6 Sc at 2.65 Å [octahedron]", "P": "6 Sc at 2.60 to 2.64 Å", "S1 and S2": "6 Sc at 2.65 to 2.70 Å"}, "shortest_distances_of_other_pairs_Å": {"Ge–Ge": 3.74}, "lowest_mixture_of_other_formulas": [{"formula": "Sc3GeS2", "space_group": "Immm", "share_of_atoms": 0.5, "formation_energy_eV_per_atom": -1.76, "structure_is_from": "Alexandria"}, {"formula": "Sc3P2S", "space_group": "Immm", "share_of_atoms": 0.5, "formation_energy_eV_per_atom": -1.899, "structure_is_from": "OQMD"}], "energy_above_that_mixture_meV_per_atom": 7}, "notes_on_the_results": {"notes": ["Through its 2 P and 3 S, Sc1 shares edges with 8 Sc, and corners with 9 Sc (Sc–P/S–Sc 89 to 180°). Through its 3 P and 3 S, Sc2 shares edges with 12 Sc, and corners with 6 Sc (Sc–P/S–Sc 179 to 180°). Through its 1 P and 3 S, Sc3 shares edges with 5 Sc, and corners with 10 Sc (Sc–P/S–Sc 89 to 180°). That count leaves out Ge.", "The formation energy is relative to hcp Sc (ferromagnetic in r²SCAN, unlike the real metal; the moments lower that metal by about 40 meV per Sc atom), diamond Ge, black P (measured enthalpies usually start from red P or else from white P, which lies higher) and orthorhombic S₈.", "No lower state came from starting with parallel spins."]}, "run_times": {"relaxation_and_ground_state": ["The learned potential PET-MAD, first guess at the structure, which DFT may not use (12 atoms): 10 s on 4 vCPUs (AMD EPYC).", "r²SCAN single point, 2 runs (12 atoms): 12 s (36 k-points, spin-polarised) and 12 s (160 k-points, light settings) on 4 vCPUs (AMD EPYC).", "r²SCAN single point, 3 runs (12 atoms): from 10 s (160 k-points, spin-polarised, light settings) to 13 s (450 k-points) on 16 vCPUs (AMD EPYC), summing to 34 s.", "r²SCAN relaxation (12 atoms, 200 k-points, 5 steps): 16 s on 16 vCPUs (AMD EPYC).", "r²SCAN single point with band energies (12 atoms, 240 k-points, bands at 282 k-points): 15 s on 16 vCPUs (AMD EPYC).", "Together these used 20 vCPU-minutes."]}}